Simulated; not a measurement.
{"formula": "CeAgCl6", "space_group": "C2/m", "property": "electric field gradients and quadrupole couplings", "method": {"name": "r²SCAN+rVV10", "program": "dft", "known_error": "In our tests on 74 crystals, none a known magnet or with a U, 83 quadrupole couplings lay typically 10% from the measured ones, but small ones can be far off, and in four salts with nearly degenerate d orbitals Fe's Mössbauer splittings were mostly 1.6 to 3 times too large."}, "notes": ["The gradients are for atoms at rest. Vzz is the tensor's principal value of largest size. A coupling is the size of eQVzz/h, for the isotope's tabulated quadrupole moment Q (Stone, IAEA, INDC(NDS)-0833, 2021). A site's number counts its element's sites in the structure's order.", "Spin–orbit coupling is left out, which can move the gradients at and beside Ce. In our tests it moved some heavy elements' by next to nothing, and Bi's in Bi₂Se₃ by over half.", "The gradients are those of the magnetic state, whose order, uneven filling of the orbitals or slight distortion can give a site a gradient or an asymmetry that the structure's symmetry forbids. Where it makes a site's atoms differ, the largest is given. An NQR line leaves out the hyperfine field of that order, which would split it.", "The remaining notes are on the crystal's structure and ground state.", "Without a U, the gap in r²SCAN+rVV10 of a compound with moments on an open d shell can be several times too narrow.", "r²SCAN+rVV10 can choose the wrong magnetic order, or give one to a crystal that really has none."], "caution": "Some of these results are doubtful; see the notes after them.", "structure": {"cell": {"a": 6.373, "b": 10.706, "c": 6.779, "beta": 100.76}, "sites": [["Ag", "2a", 0, 0, 0], ["Ce", "2c", 0, 0, 0.5], ["Cl", "4i", 0.3534, 0, 0.7481], ["Cl", "8j", 0.1379, 0.1624, 0.2497]], "relaxed_in": "r²SCAN+rVV10", "starting_structure": "a calculated one from the Alexandria database"}, "values": {"sites": {"Ag": {"Vzz_1e21_V_per_m2": -5.14, "asymmetry": 0.19}, "Ce": {"Vzz_1e21_V_per_m2": null}, "Cl1": {"Vzz_1e21_V_per_m2": 3.02, "asymmetry": 0.8, "Vzz_axis": "at 18° to its shortest bond (to Ce)", "isotope": "35Cl", "quadrupole_coupling_size_MHz": 5.96, "highest_NQR_line_MHz": 3.28}, "Cl2": {"Vzz_1e21_V_per_m2": 13.9, "asymmetry": 0.61, "Vzz_axis": "towards a neighbouring Ag", "isotope": "35Cl", "quadrupole_coupling_size_MHz": 27.5, "highest_NQR_line_MHz": 14.6}}}, "ground_state": {"method": "r²SCAN+rVV10", "program": "dft", "energy_above_hull_meV_per_atom": 85, "magnetic_order": "antiferromagnetic"}, "notes_on_the_results": {"notes": ["In 10²¹ V/m², Vzz comes out as −12.7 (asymmetry 1.00) at Ce. That isn't given as a value, since the f shell may be partly filled, and this calculation can't be relied on for which of its orbitals are filled.", "By Löwdin's projections, Cl1's p orbital along the axis of Vzz holds 1.71 electrons, and the two across it 1.81 each on average; Cl2's p orbital along the axis of Vzz holds 1.66 electrons, and the two across it 1.84 each on average. These counts move charge from anions to cations, so they compare only between sites with like neighbours, and to about 0.03 electron. In our tests an imbalance of under 0.2 electron followed the gradient poorly.", "Where the asymmetry is near 1, Vzz's sign and axis say little."]}, "run_times": {"this_property": ["r²SCAN+rVV10 single point with electric field gradients (16 atoms, 96 k-points, spin-polarised): 62 s on 16 vCPUs (Intel Xeon).", "r²SCAN+rVV10 single point (16 atoms, 96 k-points, spin-polarised): 59 s on 16 vCPUs (Intel Xeon).", "Together these used 32 vCPU-minutes."]}}